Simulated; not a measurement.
{"formula": "ZrRhIrAl", "space_group": "F-43m", "property": "magnetic ground state among collinear orders", "method": {"name": "r²SCAN", "program": "dft", "known_error": "On metals with no moment on V to Ni or in an f shell in our tests, it told rightly whether a magnet has a net moment or is an antiferromagnet in 4 of 7, gave moments to 7 of 18 that have no magnetic order, and made weak magnets' moments several times too large. Its competing phases and elements may have used any of our builds. Put on one zero, their energies agreed within 0.13 meV per atom in nine of ten, but about one magnetic run in fifty ended in another state."}, "notes": ["The moments are spins alone, and a site's is that within a sphere whose radius is about 0.4 of its atom's shortest bond.", "The values with spin–orbit coupling rest on a further run, with no atom moved and the spins started along c. All the others leave it out."], "caution": "Some of these results are doubtful; see the notes after them.", "structure": {"cell": {"a": 6.317}, "sites": [["Zr", "4a", 0, 0, 0], ["Rh", "4c", 0.25, 0.25, 0.25], ["Ir", "4d", 0.75, 0.75, 0.75], ["Al", "4b", 0.5, 0.5, 0.5]], "relaxed_in": "r²SCAN", "starting_structure": "a calculated one from the Alexandria database"}, "values": {"magnetic_order": "ferromagnetic", "kind_of_order_is_decided_in_this_method": false, "net_moment_μB_per_formula_unit": 0.42, "magnetisation_T": 0.078, "site_moments_μB": {"Rh": 0.27, "Ir": 0.14}, "spin_polarisation_at_fermi_level_percent": -24, "with_spin_orbit": {"sizes_of_spin_moments_μB": {"Rh": 0.34, "Ir": 0.17}, "net_spin_moment_μB_per_formula_unit": 0.53}, "without_it_on_the_same_k_points": {"sizes_of_spin_moments_μB": {"Rh": 0.34, "Ir": 0.18}, "net_spin_moment_μB_per_formula_unit": 0.54}, "list_of_orders": [{"order": "parallel spins", "energy_meV_per_magnetic_atom": 0}, {"order": "spins opposed in 2/3 of the Rh–Rh pairs at 4.47 Å", "energy_meV_per_magnetic_atom": 4.4}, {"order": "spins opposed in 1/4 of the Rh–Rh pairs at 4.47 Å", "energy_meV_per_magnetic_atom": 5.3}, {"order": "no moments", "energy_meV_per_magnetic_atom": 8.1}]}, "ground_state": {"method": "r²SCAN", "program": "dft", "energy_above_hull_meV_per_atom": 66}, "notes_on_the_results": {"notes": ["By their coarse meshes of k-points, the list's energies can be several meV off.", "The polarisation is averaged over about 0.1 eV, and is negative since it favours the minority spin.", "The magnetic order is undecided, since the lowest states are too close to rank with confidence. One of them has opposed spins and no net moment, and the values are for another. DFT often gives a metal weak moments that the real one lacks, so this one's may not be real.", "This is the lowest state found from five collinear starts. The list's distances and energies, per Rh or Ir atom, are from rougher runs with fewer k-points, on the structure relaxed from parallel spins. With the full k-points, and relaxed only where that promised a gain, the best other state lies 1.0 meV per Rh or Ir atom higher."]}}